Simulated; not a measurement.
{"formula": "Tl4PbTe3", "space_group": "I4/mcm", "property": "refractive index and optical absorption", "method": {"name": "r²SCAN with spin–orbit coupling, by independent particles, with the shift that would give HSE06's gap without the coupling, and without excitons, local fields or phonons", "program": "dft"}, "notes": ["Optical spectrum by independent particles, in the DFT code with r²SCAN and spin–orbit coupling, on the structure that r²SCAN+rVV10 relaxed, without excitons, local fields or phonons. Each transition is smeared by 0.1 eV, which limits how well an onset is placed.", "The remaining notes are on the crystal's structure and ground state.", "The ground state's two gaps alone don't show whether spin–orbit coupling has inverted the bands.", "Without spin–orbit coupling, the gap in r²SCAN+rVV10 of a compound of Pb, Bi or Po can be far wider than the real one, as it is in PbTe and Bi₂Te₃.", "With spin–orbit coupling a gap in r²SCAN+rVV10 is usually too narrow, unless the bands are inverted, so it needn't be nearer the real one than the gap without."], "caution": "Some of these results are doubtful; see the notes after them.", "structure": {"cell": {"a": 8.87, "c": 13.137}, "sites": [["Tl", "16l", 0.146, 0.646, 0.1605], ["Pb", "4c", 0, 0, 0], ["Te", "4a", 0, 0, 0.25], ["Te", "8h", 0.3356, 0.8356, 0]], "relaxed_in": "r²SCAN+rVV10", "starting_structure": "a measured one from the Crystallography Open Database"}, "values": {"refractive_index_at_589_nm": null, "onset_of_direct_absorption_at_1_per_μm_eV": null}, "ground_state": {"method": "r²SCAN+rVV10", "program": "dft", "energy_above_hull_meV_per_atom": 0, "magnetic_order": "none"}, "notes_on_the_results": {"notes": ["Since the unshifted direct gap with the coupling is so narrow, none of the figures in these notes is given as a value.", "Every transition is moved down by 0.03 eV, which without the coupling would make the least direct gap 0.37 eV, as in HSE06. The coupling narrows r²SCAN's least direct gap by 0.31 eV, to 0.09 eV, which the shift makes 0.06 eV. It narrows r²SCAN's band gap by 0.32 eV, and the same change turns the 0.37 eV in HSE06 into 0.05 eV.", "Averaged over polarisations, absorption reaches 1 per μm (10⁴ cm⁻¹) at 0.68 eV, which is 0.63 eV above the band gap of 0.05 eV, and 10 per μm at 1.03 eV. At 589 nm (2.10 eV) it is 72 per μm. Direct absorption that is under 1 per μm, but can still matter in a thick piece, begins at the least direct gap of 0.06 eV.", "The polarisations' onsets lie close together: their spread, from where one reaches 1 per μm to where all do, is 0.07 eV.", "Up to 7 eV, the mean ε₂ has a peak of 33 at 1.9 eV.", "With the ions held, the mean permittivity is 28.08 in the static limit, for a long-wave index of 5.30 and a birefringence of 0.300. At 589 nm the mean refractive index is 4.44 (4.49 across c and 4.35 along c), with a birefringence of 0.140. That photon's energy lies above the direct gap, so the index there is the real part of a complex one, and can change fast with the wavelength. The mean index doesn't rise from 656 nm to 486, where it is 5.13 and 3.45, so it has no Abbe number.", "Sunlight (AM1.5G) offers 69.0 mA/cm² above the band gap of 0.05 eV, of which a film 500 nm thick on a mirror, with no reflection at its front, absorbs 61.3. With only the radiative loss of a perfect absorber with that gap, the film's efficiency would be 0.1%.", "Without the coupling, by the same functional and shift, absorption would reach 1 per μm at 1.11 eV, which is 0.74 eV above its band gap of 0.37 eV; the spread between polarisations would be 0.10 eV; at 589 nm the absorption would be 60 per μm and the index 5.81; the film's efficiency would be 5.0%.", "With the coupling the unshifted direct gap is under 0.15 eV. In this sum one k-point at so narrow a gap stands for its whole cell of the mesh, or is missed, so the absorption near the edge and the permittivity can be out several times over."], "on_the_method": {"known_error": "Our tests don't cover a spectrum that fails its checks."}}, "run_times": {"this_property": ["r²SCAN single point, 2 runs (16 atoms): 7 s (16 k-points) and 11 s (75 k-points) on 4 vCPUs (AMD EPYC).", "r²SCAN single point with band energies (16 atoms, 75 k-points, bands at 34 k-points): 10 s on 16 vCPUs (AMD EPYC).", "r²SCAN single point with band energies (16 atoms, 75 k-points, bands at 3 k-points): 20 s on 4 vCPUs (AMD EPYC).", "HSE06 single point with band energies (16 atoms, 3×3×3 k-mesh, bands at 3 k-points): 52 s on 16 vCPUs (AMD EPYC).", "r²SCAN+SOC single point with band energies (16 atoms, 3×3×3 k-mesh, with a search for the band edges over many further k-points): 18 s on 16 vCPUs (AMD EPYC).", "r²SCAN+SOC ground state and band symmetries (16 atoms, 4×4×4 k-mesh): 2.7 min on 16 vCPUs (AMD EPYC).", "r²SCAN+SOC single point with independent-particle optics (16 atoms, 75 k-points, 2,025-point k-mesh for the optics, 180 empty bands): 68 min on 32 vCPUs (AMD EPYC).", "r²SCAN single point with independent-particle optics (16 atoms, 75 k-points, 2,025-point k-mesh for the optics, 90 empty bands): 8.0 min on 16 vCPUs (AMD EPYC).", "r²SCAN single point with independent-particle optics (16 atoms, 75 k-points, 90 empty bands): 18 min on 4 vCPUs (AMD EPYC).", "Together these used 41 vCPU-hours."]}}